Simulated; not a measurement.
{"material": "amorphous La₀.₉Zr₀.₁O₁.₁₃N₀.₂₈ on GaN", "family": "amorphous insulators on GaN and silicon carbide", "design": {"channel": "GaN", "host": "La", "guest": "Zr", "share": 0.1, "nitrogen": 0.2}, "what": "one periodic stack of amorphous La₀.₉Zr₀.₁O₁.₁₃N₀.₂₈ and GaN(0001), with two interfaces", "formula": "Ga120La37Zr4H18N133O53", "method": "Quenched from the melt with the learned potential PET-MAD, and partly relaxed in r²SCAN with the channel's inner planes held. The barriers use this stack's line-up, HSE06 edges for the channel, and dielectric-dependent PBE0 edges for the vibrating glass. The channel is two mirrored halves, whose backs are capped with hydrogen and face each other across a gap.", "check_against_measurements": {"summary": "Barriers for holes were compared with 18 photoemission values from three groups, mostly of simple oxides on GaN. A change of insulator within one group's values was 0.63 eV off, against 1.03 eV for predicting no change, but among the metal oxides alone it was hardly better than predicting no change. Barriers for electrons failed the same check (1.6 eV off, no better than no change), and oxynitrides, the interface's own dipole and the other properties are unchecked.", "properties": {"barrier for holes": {"bar": "missed, with an error in a change of 0.63 eV, where 0.5 was allowed and predicting no change gives 1.03", "least_change_taken_as_resolved": "0.65 eV"}}, "failed": {"barrier for electrons": "an error in a change of 1.63 eV, against a bar of 0.50 and 1.60 for predicting no change"}}, "known_limit": "Against 12 measured cases on GaN and SiC, ten of this method's conduction edges were within about 0.8 eV, as often high as low. MgO's was about 3 eV too low, and that of an oxide of Al and Ti 1.5 eV too high. So a change in the barrier for electrons between insulators was no better than predicting none.", "caveats": ["By our own rule, a cell is partly crystallised if its cations' strongest Bragg peak is over half a perfect crystal's. Glassy ones have 0.15 to 0.4 of it, and some lie between.", "The hybrid's gaps of these glasses can miss those of real films by about 2 eV either way. Silica's is 9.9 eV against a measured 8.9 (Afanas'ev and Stesmans, 2000), and MgO's barriers on GaN are 2.3 eV for holes and 0.1 for electrons, against a measured 1.2 and 2.8 (Supardan and colleagues, 2019)."], "against_photoemission": "This very pair wasn't compared. In the check's La₂O₃ on GaN, the barrier for holes is 0.97 eV below one group's measured value. Nitrogen moves the valence edge, and this design may miss by another amount.", "quench_ps": 13.8, "partly_crystallised": false, "strongest_bragg_peak_of_the_cations": 0.345, "barriers_ev": {"electrons": 0.991, "holes": -0.501}, "r2scan_gap_at_one_k_point_ev": 1.311, "largest_force_left_ev_angstrom": 0.431, "structure_from_learned_potential": {"lattice_angstrom": [[9.567, 5.524, 0.0], [-9.567, 5.524, 0.0], [0.0, 0.0, 49.541]], "sites_fractional": [["Ga", 0.0001, 0.5014, 0.5653], ["Ga", 0.1865, 0.8327, 0.5656], ["Ga", 0.0115, 0.0013, 0.5667], ["Ga", 0.1691, 0.3405, 0.5685], ["Ga", 0.3337, 0.6873, 0.5671], ["Ga", 0.341, 0.1704, 0.5653], ["Ga", 0.5035, 0.5055, 0.5599], ["Ga", 0.6563, 0.8189, 0.5699], ["Ga", 0.4845, 0.9804, 0.5631], ["Ga", 0.6698, 0.3294, 0.5678], ["Ga", 0.8476, 0.6735, 0.5684], ["Ga", 0.8256, 0.1534, 0.568], ["N", 0.1635, 0.66, 0.5507], ["N", 0.3349, 0.0055, 0.5509], ["N", 0.1739, 0.1757, 0.5543], ["N", 0.3357, 0.5103, 0.5554], ["N", 0.5064, 0.8303, 0.5512], ["N", 0.5068, 0.3387, 0.5533], ["N", 0.6764, 0.6673, 0.5537], ["N", 0.8333, 0.9894, 0.5556], ["N", 0.6593, 0.1568, 0.5547], ["N", 0.8316, 0.499, 0.5541], ["N", 0.0142, 0.835, 0.5543], ["N", 0.9951, 0.327, 0.5552], ["Ga", 0.1661, 0.6659, 0.5126], ["Ga", 0.3329, 0.0003, 0.5124], ["Ga", 0.1673, 0.1679, 0.5144], ["Ga", 0.3314, 0.5015, 0.514], ["Ga", 0.5013, 0.8324, 0.5128], ["Ga", 0.5013, 0.3327, 0.5132], ["Ga", 0.6703, 0.6694, 0.5137], ["Ga", 0.8327, 0.998, 0.5152], ["Ga", 0.6662, 0.1656, 0.5143], ["Ga", 0.833, 0.5004, 0.5144], ["Ga", 0.0021, 0.8333, 0.5145], ["Ga", 0.9991, 0.3322, 0.5148], ["N", 0.0, 0.5, 0.501], ["N", 0.1667, 0.8333, 0.501], ["N", 0.0, 0.0, 0.501], ["N", 0.1667, 0.3333, 0.501], ["N", 0.3333, 0.6667, 0.501], ["N", 0.3333, 0.1667, 0.501], ["N", 0.5, 0.5, 0.501], ["N", 0.6667, 0.8333, 0.501], ["N", 0.5, 0.0, 0.501], ["N", 0.6667, 0.3333, 0.501], ["N", 0.8333, 0.6667, 0.501], ["N", 0.8333, 0.1667, 0.501], ["Ga", 0.0, 0.5, 0.4615], ["Ga", 0.1667, 0.8333, 0.4615], ["Ga", 0.0, 0.0, 0.4615], ["Ga", 0.1667, 0.3333, 0.4615], ["Ga", 0.3333, 0.6667, 0.4615], ["Ga", 0.3333, 0.1667, 0.4615], ["Ga", 0.5, 0.5, 0.4615], ["Ga", 0.6667, 0.8333, 0.4615], ["Ga", 0.5, 0.0, 0.4615], ["Ga", 0.6667, 0.3333, 0.4615], ["Ga", 0.8333, 0.6667, 0.4615], ["Ga", 0.8333, 0.1667, 0.4615], ["N", 0.1667, 0.6667, 0.4486], ["N", 0.3333, 1.0, 0.4486], ["N", 0.1667, 0.1667, 0.4486], ["N", 0.3333, 0.5, 0.4486], ["N", 0.5, 0.8333, 0.4486], ["N", 0.5, 0.3333, 0.4486], ["N", 0.6667, 0.6667, 0.4486], ["N", 0.8333, 1.0, 0.4486], ["N", 0.6667, 0.1667, 0.4486], ["N", 0.8333, 0.5, 0.4486], ["N", 0.0, 0.8333, 0.4486], ["N", 1.0, 0.3333, 0.4486], ["Ga", 0.1667, 0.6667, 0.4091], ["Ga", 0.3333, 1.0, 0.4091], ["Ga", 0.1667, 0.1667, 0.4091], ["Ga", 0.3333, 0.5, 0.4091], ["Ga", 0.5, 0.8333, 0.4091], ["Ga", 0.5, 0.3333, 0.4091], ["Ga", 0.6667, 0.6667, 0.4091], ["Ga", 0.8333, 1.0, 0.4091], ["Ga", 0.6667, 0.1667, 0.4091], ["Ga", 0.8333, 0.5, 0.4091], ["Ga", 0.0, 0.8333, 0.4091], ["Ga", 1.0, 0.3333, 0.4091], ["N", 0.0, 0.5, 0.3962], ["N", 0.1667, 0.8333, 0.3962], ["N", 0.0, 0.0, 0.3962], ["N", 0.1667, 0.3333, 0.3962], ["N", 0.3333, 0.6667, 0.3962], ["N", 0.3333, 0.1667, 0.3962], ["N", 0.5, 0.5, 0.3962], ["N", 0.6667, 0.8333, 0.3962], ["N", 0.5, 0.0, 0.3962], ["N", 0.6667, 0.3333, 0.3962], ["N", 0.8333, 0.6667, 0.3962], ["N", 0.8333, 0.1667, 0.3962], ["Ga", 0.0, 0.5, 0.3567], ["Ga", 0.1667, 0.8333, 0.3567], ["Ga", 0.0, 0.0, 0.3567], ["Ga", 0.1667, 0.3333, 0.3567], ["Ga", 0.3333, 0.6667, 0.3567], ["Ga", 0.3333, 0.1667, 0.3567], ["Ga", 0.5, 0.5, 0.3567], ["Ga", 0.6667, 0.8333, 0.3567], ["Ga", 0.5, 0.0, 0.3567], ["Ga", 0.6667, 0.3333, 0.3567], ["Ga", 0.8333, 0.6667, 0.3567], ["Ga", 0.8333, 0.1667, 0.3567], ["N", 0.1667, 0.6667, 0.3437], ["N", 0.3333, 1.0, 0.3437], ["N", 0.1667, 0.1667, 0.3437], ["N", 0.3333, 0.5, 0.3437], ["N", 0.5, 0.8333, 0.3437], ["N", 0.5, 0.3333, 0.3437], ["N", 0.6667, 0.6667, 0.3437], ["N", 0.8333, 1.0, 0.3437], ["N", 0.6667, 0.1667, 0.3437], ["N", 0.8333, 0.5, 0.3437], ["N", 0.0, 0.8333, 0.3437], ["N", 1.0, 0.3333, 0.3437], ["H", 0.3333, 1.0, 0.3231], ["H", 0.1667, 0.1667, 0.3231], ["H", 0.3333, 0.5, 0.3231], ["H", 0.5, 0.8333, 0.3231], ["H", 0.6667, 0.6667, 0.3231], ["H", 0.6667, 0.1667, 0.3231], ["H", 0.8333, 0.5, 0.3231], ["H", 0.0, 0.8333, 0.3231], ["H", 1.0, 0.3333, 0.3231], ["Ga", 0.0042, 0.4974, 0.9976], ["Ga", 0.1631, 0.8236, 0.0006], ["Ga", 0.9993, 0.0062, 0.0003], ["Ga", 0.1701, 0.3327, 0.0101], ["Ga", 0.3362, 0.6642, 0.9991], ["Ga", 0.3331, 0.1613, 0.9998], ["Ga", 0.4985, 0.4917, 0.9995], ["Ga", 0.667, 0.8377, 0.999], ["Ga", 0.4976, 0.997, 0.0083], ["Ga", 0.6644, 0.3307, 0.9981], ["Ga", 0.8331, 0.6725, 0.9975], ["Ga", 0.8301, 0.1621, 1.0], ["N", 0.1679, 0.6594, 0.013], ["N", 0.3287, 0.9935, 0.0138], ["N", 0.1704, 0.1652, 0.0145], ["N", 0.3374, 0.5003, 0.0139], ["N", 0.4987, 0.8305, 0.0138], ["N", 0.4992, 0.3271, 0.0131], ["N", 0.6633, 0.6661, 0.0115], ["N", 0.8318, 0.9993, 0.0136], ["N", 0.6658, 0.1662, 0.0131], ["N", 0.8355, 0.5008, 0.0102], ["N", 0.0002, 0.8368, 0.0121], ["N", 0.9991, 0.33, 0.013], ["Ga", 0.1667, 0.6652, 0.0522], ["Ga", 0.3308, 0.9991, 0.0536], ["Ga", 0.167, 0.1637, 0.054], ["Ga", 0.337, 0.503, 0.0537], ["Ga", 0.5002, 0.831, 0.0534], ["Ga", 0.5003, 0.3327, 0.0522], ["Ga", 0.667, 0.6669, 0.0515], ["Ga", 0.8329, 0.9995, 0.0526], ["Ga", 0.6683, 0.1691, 0.0532], ["Ga", 0.8339, 0.5009, 0.051], ["Ga", 0.9992, 0.8331, 0.0519], ["Ga", 0.9975, 0.3337, 0.0533], ["N", 0.0, 0.5, 0.0653], ["N", 0.1667, 0.8333, 0.0653], ["N", 0.0, 0.0, 0.0653], ["N", 0.1667, 0.3333, 0.0653], ["N", 0.3333, 0.6667, 0.0653], ["N", 0.3333, 0.1667, 0.0653], ["N", 0.5, 0.5, 0.0653], ["N", 0.6667, 0.8333, 0.0653], ["N", 0.5, 0.0, 0.0653], ["N", 0.6667, 0.3333, 0.0653], ["N", 0.8333, 0.6667, 0.0653], ["N", 0.8333, 0.1667, 0.0653], ["Ga", 0.0, 0.5, 0.1048], ["Ga", 0.1667, 0.8333, 0.1048], ["Ga", 0.0, 0.0, 0.1048], ["Ga", 0.1667, 0.3333, 0.1048], ["Ga", 0.3333, 0.6667, 0.1048], ["Ga", 0.3333, 0.1667, 0.1048], ["Ga", 0.5, 0.5, 0.1048], ["Ga", 0.6667, 0.8333, 0.1048], ["Ga", 0.5, 0.0, 0.1048], ["Ga", 0.6667, 0.3333, 0.1048], ["Ga", 0.8333, 0.6667, 0.1048], ["Ga", 0.8333, 0.1667, 0.1048], ["N", 0.1667, 0.6667, 0.1178], ["N", 0.3333, 1.0, 0.1178], ["N", 0.1667, 0.1667, 0.1178], ["N", 0.3333, 0.5, 0.1178], ["N", 0.5, 0.8333, 0.1178], ["N", 0.5, 0.3333, 0.1178], ["N", 0.6667, 0.6667, 0.1178], ["N", 0.8333, 1.0, 0.1178], ["N", 0.6667, 0.1667, 0.1178], ["N", 0.8333, 0.5, 0.1178], ["N", 0.0, 0.8333, 0.1178], ["N", 1.0, 0.3333, 0.1178], ["Ga", 0.1667, 0.6667, 0.1573], ["Ga", 0.3333, 1.0, 0.1573], ["Ga", 0.1667, 0.1667, 0.1573], ["Ga", 0.3333, 0.5, 0.1573], ["Ga", 0.5, 0.8333, 0.1573], ["Ga", 0.5, 0.3333, 0.1573], ["Ga", 0.6667, 0.6667, 0.1573], ["Ga", 0.8333, 1.0, 0.1573], ["Ga", 0.6667, 0.1667, 0.1573], ["Ga", 0.8333, 0.5, 0.1573], ["Ga", 0.0, 0.8333, 0.1573], ["Ga", 1.0, 0.3333, 0.1573], ["N", 0.0, 0.5, 0.1702], ["N", 0.1667, 0.8333, 0.1702], ["N", 0.0, 0.0, 0.1702], ["N", 0.1667, 0.3333, 0.1702], ["N", 0.3333, 0.6667, 0.1702], ["N", 0.3333, 0.1667, 0.1702], ["N", 0.5, 0.5, 0.1702], ["N", 0.6667, 0.8333, 0.1702], ["N", 0.5, 0.0, 0.1702], ["N", 0.6667, 0.3333, 0.1702], ["N", 0.8333, 0.6667, 0.1702], ["N", 0.8333, 0.1667, 0.1702], ["Ga", 0.0, 0.5, 0.2097], ["Ga", 0.1667, 0.8333, 0.2097], ["Ga", 0.0, 0.0, 0.2097], ["Ga", 0.1667, 0.3333, 0.2097], ["Ga", 0.3333, 0.6667, 0.2097], ["Ga", 0.3333, 0.1667, 0.2097], ["Ga", 0.5, 0.5, 0.2097], ["Ga", 0.6667, 0.8333, 0.2097], ["Ga", 0.5, 0.0, 0.2097], ["Ga", 0.6667, 0.3333, 0.2097], ["Ga", 0.8333, 0.6667, 0.2097], ["Ga", 0.8333, 0.1667, 0.2097], ["N", 0.1667, 0.6667, 0.2226], ["N", 0.3333, 1.0, 0.2226], ["N", 0.1667, 0.1667, 0.2226], ["N", 0.3333, 0.5, 0.2226], ["N", 0.5, 0.8333, 0.2226], ["N", 0.5, 0.3333, 0.2226], ["N", 0.6667, 0.6667, 0.2226], ["N", 0.8333, 1.0, 0.2226], ["N", 0.6667, 0.1667, 0.2226], ["N", 0.8333, 0.5, 0.2226], ["N", 0.0, 0.8333, 0.2226], ["N", 1.0, 0.3333, 0.2226], ["H", 0.3333, 1.0, 0.2432], ["H", 0.1667, 0.1667, 0.2432], ["H", 0.3333, 0.5, 0.2432], ["H", 0.5, 0.8333, 0.2432], ["H", 0.6667, 0.6667, 0.2432], ["H", 0.6667, 0.1667, 0.2432], ["H", 0.8333, 0.5, 0.2432], ["H", 0.0, 0.8333, 0.2432], ["H", 1.0, 0.3333, 0.2432], ["Zr", 0.2199, 0.5935, 0.6907], ["La", 0.0535, 0.3736, 0.7436], ["La", 0.1047, 0.7995, 0.8742], ["O", 0.4031, 0.8798, 0.8575], ["La", 0.4444, 0.1308, 0.7569], ["O", 0.1853, 0.3689, 0.6061], ["O", 0.5115, 0.8188, 0.7973], ["O", 0.6228, 0.3732, 0.7642], ["N", 0.9422, 0.9952, 0.8067], ["La", 0.0532, 0.2644, 0.9441], ["N", 0.8151, 0.5307, 0.6628], ["O", 0.6529, 0.3187, 0.961], ["O", 0.3813, 0.1778, 0.6014], ["O", 0.7488, 0.0859, 0.8509], ["La", 0.8772, 0.3211, 0.8775], ["La", 0.6738, 0.0482, 0.9313], ["O", 0.2685, 0.9672, 0.6435], ["La", 0.7108, 0.3469, 0.6978], ["O", 0.0169, 0.5327, 0.6019], ["O", 0.6749, 0.3183, 0.6052], ["N", 0.2197, 0.6147, 0.7346], ["La", 0.0143, 0.9929, 0.7567], ["O", 0.6814, 0.5497, 0.7123], ["La", 0.518, 0.1393, 0.8588], ["Zr", 0.6926, 0.5736, 0.7526], ["O", 0.2924, 0.8742, 0.7653], ["O", 0.8324, 0.1764, 0.9635], ["O", 0.8956, 0.1643, 0.9091], ["O", 0.5599, 0.1382, 0.8056], ["La", 0.4854, 0.5913, 0.8061], ["O", 0.2571, 0.1833, 0.676], ["La", 0.3137, 0.8432, 0.812], ["O", 0.8075, 0.131, 0.6052], ["O", 0.4705, 0.235, 0.7135], ["O", 0.0789, 0.9398, 0.7143], ["La", 0.4597, 0.2899, 0.9328], ["La", 0.0347, 0.1266, 0.6912], ["O", 0.693, 0.5669, 0.8117], ["O", 0.6563, 0.8682, 0.9629], ["N", 0.655, 0.8606, 0.9003], ["O", 0.1522, 0.7942, 0.9644], ["La", 0.6144, 0.9323, 0.6872], ["La", 0.4426, 0.7725, 0.7491], ["N", 0.4278, 0.6933, 0.682], ["La", 0.32, 0.0147, 0.6873], ["O", 0.3623, 0.6576, 0.9629], ["La", 0.6659, 0.5415, 0.8641], ["La", 0.2092, 0.6692, 0.9332], ["O", 0.2438, 0.1228, 0.7748], ["O", 0.538, 0.9845, 0.7273], ["O", 0.9867, 0.5589, 0.9003], ["La", 0.0899, 0.722, 0.7381], ["La", 0.8798, 0.7272, 0.6895], ["O", 0.9101, 0.303, 0.7971], ["La", 0.4049, 0.4114, 0.6933], ["La", 0.1169, 0.9509, 0.9399], ["N", 0.8906, 0.7255, 0.7619], ["La", 0.7376, 0.3747, 0.8029], ["N", 0.3245, 0.826, 0.594], ["La", 0.2925, 0.3993, 0.8767], ["La", 0.9732, 0.3433, 0.6279], ["O", 0.8303, 0.689, 0.9603], ["La", 0.8303, 0.9401, 0.6248], ["La", 0.2247, 0.1924, 0.6287], ["O", 0.8696, 0.7505, 0.8581], ["O", 0.5519, 0.6308, 0.7585], ["Zr", 0.0917, 0.4269, 0.8188], ["O", 0.4483, 0.4474, 0.6469], ["N", 0.5694, 0.095, 0.6671], ["O", 0.6342, 0.5071, 0.9116], ["O", 0.2481, 0.2933, 0.9185], ["N", 0.6008, 0.7597, 0.6067], ["O", 0.038, 0.0107, 0.6037], ["La", 0.5673, 0.6682, 0.9379], ["O", 0.9995, 0.1637, 0.6476], ["O", 0.2423, 0.8697, 0.9109], ["La", 0.8295, 0.511, 0.9378], ["O", 0.9027, 0.4433, 0.7269], ["O", 0.1727, 0.9319, 0.8311], ["O", 0.1103, 0.6237, 0.8201], ["O", 0.0389, 0.9441, 0.8964], ["La", 0.9279, 0.7776, 0.8123], ["La", 0.1028, 0.7279, 0.63], ["N", 0.0763, 0.3361, 0.8554], ["O", 0.8171, 0.8883, 0.6735], ["O", 0.3958, 0.2709, 0.8558], ["O", 0.0195, 0.4802, 0.9604], ["O", 0.4805, 0.4623, 0.9631], ["N", 0.4971, 0.6163, 0.8545], ["O", 0.6269, 0.194, 0.9007], ["O", 0.7244, 0.3642, 0.8499], ["O", 0.9445, 0.1283, 0.7353], ["O", 0.1336, 0.7385, 0.6905], ["La", 0.1996, 0.1641, 0.8177], ["O", 0.0216, 0.0653, 0.9648], ["La", 0.5051, 0.0772, 0.6223], ["La", 0.3934, 0.6143, 0.6311], ["La", 0.6795, 0.5065, 0.626], ["N", 0.2479, 0.4087, 0.8031], ["O", 0.8679, 0.6963, 0.6059], ["O", 0.3173, 0.1266, 0.9637], ["Zr", 0.4845, 0.7661, 0.8756], ["La", 0.7533, 0.0499, 0.8077], ["La", 0.8695, 0.9749, 0.8768], ["N", 0.175, 0.3853, 0.7], ["O", 0.1643, 0.5672, 0.649], ["O", 0.3589, 0.6247, 0.9029]]}, "structure_after_r2scan": {"lattice_angstrom": [[9.567, 5.524, 0.0], [-9.567, 5.524, 0.0], [0.0, 0.0, 49.541]], "sites_fractional": [["Ga", 0.0003, 0.5055, 0.5657], ["Ga", 0.1879, 0.8345, 0.5666], ["Ga", 0.0088, 0.0016, 0.567], ["Ga", 0.1674, 0.3413, 0.5681], ["Ga", 0.3356, 0.6896, 0.5668], ["Ga", 0.3398, 0.1727, 0.5652], ["Ga", 0.504, 0.5078, 0.5607], ["Ga", 0.6547, 0.8182, 0.5694], ["Ga", 0.4837, 0.9802, 0.5634], ["Ga", 0.6691, 0.3308, 0.5682], ["Ga", 0.8456, 0.6738, 0.5689], ["Ga", 0.8234, 0.1538, 0.5675], ["N", 0.1641, 0.6625, 0.5508], ["N", 0.3345, 0.0076, 0.551], ["N", 0.1717, 0.1758, 0.5541], ["N", 0.3353, 0.5109, 0.5551], ["N", 0.5071, 0.8316, 0.5506], ["N", 0.5065, 0.3406, 0.5532], ["N", 0.6766, 0.6682, 0.5532], ["N", 0.8322, 0.9904, 0.5551], ["N", 0.6581, 0.1583, 0.5545], ["N", 0.831, 0.5004, 0.554], ["N", 0.0139, 0.8359, 0.5548], ["N", 0.9937, 0.3294, 0.5552], ["Ga", 0.1661, 0.6662, 0.513], ["Ga", 0.3327, 0.0004, 0.5128], ["Ga", 0.1669, 0.1678, 0.5146], ["Ga", 0.3318, 0.5018, 0.5143], ["Ga", 0.5015, 0.8328, 0.5127], ["Ga", 0.5016, 0.3334, 0.5136], ["Ga", 0.6703, 0.6693, 0.5139], ["Ga", 0.8325, 0.9979, 0.5153], ["Ga", 0.6656, 0.1656, 0.5146], ["Ga", 0.8328, 0.5006, 0.5148], ["Ga", 0.0023, 0.8333, 0.5151], ["Ga", 0.9987, 0.3327, 0.515], ["N", 0.0, 0.5, 0.501], ["N", 0.1667, 0.8333, 0.501], ["N", 0.0, 0.0, 0.501], ["N", 0.1667, 0.3333, 0.501], ["N", 0.3333, 0.6667, 0.501], ["N", 0.3333, 0.1667, 0.501], ["N", 0.5, 0.5, 0.501], ["N", 0.6667, 0.8333, 0.501], ["N", 0.5, 0.0, 0.501], ["N", 0.6667, 0.3333, 0.501], ["N", 0.8333, 0.6667, 0.501], ["N", 0.8333, 0.1667, 0.501], ["Ga", 0.0, 0.5, 0.4615], ["Ga", 0.1667, 0.8333, 0.4615], ["Ga", 0.0, 0.0, 0.4615], ["Ga", 0.1667, 0.3333, 0.4615], ["Ga", 0.3333, 0.6667, 0.4615], ["Ga", 0.3333, 0.1667, 0.4615], ["Ga", 0.5, 0.5, 0.4615], ["Ga", 0.6667, 0.8333, 0.4615], ["Ga", 0.5, 0.0, 0.4615], ["Ga", 0.6667, 0.3333, 0.4615], ["Ga", 0.8333, 0.6667, 0.4615], ["Ga", 0.8333, 0.1667, 0.4615], ["N", 0.1667, 0.6667, 0.4486], ["N", 0.3333, 1.0, 0.4486], ["N", 0.1667, 0.1667, 0.4486], ["N", 0.3333, 0.5, 0.4486], ["N", 0.5, 0.8333, 0.4486], ["N", 0.5, 0.3333, 0.4486], ["N", 0.6667, 0.6667, 0.4486], ["N", 0.8333, 1.0, 0.4486], ["N", 0.6667, 0.1667, 0.4486], ["N", 0.8333, 0.5, 0.4486], ["N", 0.0, 0.8333, 0.4486], ["N", 1.0, 0.3333, 0.4486], ["Ga", 0.1667, 0.6667, 0.4091], ["Ga", 0.3333, 1.0, 0.4091], ["Ga", 0.1667, 0.1667, 0.4091], ["Ga", 0.3333, 0.5, 0.4091], ["Ga", 0.5, 0.8333, 0.4091], ["Ga", 0.5, 0.3333, 0.4091], ["Ga", 0.6667, 0.6667, 0.4091], ["Ga", 0.8333, 1.0, 0.4091], ["Ga", 0.6667, 0.1667, 0.4091], ["Ga", 0.8333, 0.5, 0.4091], ["Ga", 0.0, 0.8333, 0.4091], ["Ga", 1.0, 0.3333, 0.4091], ["N", 0.0, 0.5, 0.3962], ["N", 0.1667, 0.8333, 0.3962], ["N", 0.0, 0.0, 0.3962], ["N", 0.1667, 0.3333, 0.3962], ["N", 0.3333, 0.6667, 0.3962], ["N", 0.3333, 0.1667, 0.3962], ["N", 0.5, 0.5, 0.3962], ["N", 0.6667, 0.8333, 0.3962], ["N", 0.5, 0.0, 0.3962], ["N", 0.6667, 0.3333, 0.3962], ["N", 0.8333, 0.6667, 0.3962], ["N", 0.8333, 0.1667, 0.3962], ["Ga", 0.0, 0.5, 0.3567], ["Ga", 0.1667, 0.8333, 0.3567], ["Ga", 0.0, 0.0, 0.3567], ["Ga", 0.1667, 0.3333, 0.3567], ["Ga", 0.3333, 0.6667, 0.3567], ["Ga", 0.3333, 0.1667, 0.3567], ["Ga", 0.5, 0.5, 0.3567], ["Ga", 0.6667, 0.8333, 0.3567], ["Ga", 0.5, 0.0, 0.3567], ["Ga", 0.6667, 0.3333, 0.3567], ["Ga", 0.8333, 0.6667, 0.3567], ["Ga", 0.8333, 0.1667, 0.3567], ["N", 0.1667, 0.6667, 0.3437], ["N", 0.3333, 1.0, 0.3437], ["N", 0.1667, 0.1667, 0.3437], ["N", 0.3333, 0.5, 0.3437], ["N", 0.5, 0.8333, 0.3437], ["N", 0.5, 0.3333, 0.3437], ["N", 0.6667, 0.6667, 0.3437], ["N", 0.8333, 1.0, 0.3437], ["N", 0.6667, 0.1667, 0.3437], ["N", 0.8333, 0.5, 0.3437], ["N", 0.0, 0.8333, 0.3437], ["N", 1.0, 0.3333, 0.3437], ["H", 0.3333, 1.0, 0.3231], ["H", 0.1667, 0.1667, 0.3231], ["H", 0.3333, 0.5, 0.3231], ["H", 0.5, 0.8333, 0.3231], ["H", 0.6667, 0.6667, 0.3231], ["H", 0.6667, 0.1667, 0.3231], ["H", 0.8333, 0.5, 0.3231], ["H", 0.0, 0.8333, 0.3231], ["H", 1.0, 0.3333, 0.3231], ["Ga", 0.0025, 0.4985, 0.9975], ["Ga", 0.1583, 0.8258, 0.9991], ["Ga", 0.9984, 0.0059, 0.9995], ["Ga", 0.169, 0.3329, 0.0091], ["Ga", 0.335, 0.6671, 0.999], ["Ga", 0.3344, 0.1622, 0.9994], ["Ga", 0.4956, 0.4923, 0.9991], ["Ga", 0.6659, 0.8393, 0.999], ["Ga", 0.4962, 0.9978, 0.0075], ["Ga", 0.6645, 0.3332, 0.9979], ["Ga", 0.8284, 0.6731, 0.9978], ["Ga", 0.8289, 0.1623, 0.9995], ["N", 0.166, 0.663, 0.0125], ["N", 0.3264, 0.9926, 0.0136], ["N", 0.1708, 0.166, 0.0141], ["N", 0.3347, 0.5017, 0.0138], ["N", 0.4981, 0.8323, 0.0141], ["N", 0.4991, 0.3291, 0.0131], ["N", 0.6595, 0.6666, 0.012], ["N", 0.832, 0.0007, 0.0136], ["N", 0.6647, 0.1673, 0.0129], ["N", 0.8348, 0.5028, 0.0106], ["N", 0.9966, 0.8369, 0.0123], ["N", 0.9983, 0.3308, 0.0129], ["Ga", 0.1665, 0.6661, 0.0516], ["Ga", 0.3304, 0.9986, 0.0531], ["Ga", 0.1671, 0.164, 0.0534], ["Ga", 0.3365, 0.503, 0.0532], ["Ga", 0.5001, 0.8315, 0.0532], ["Ga", 0.5003, 0.3331, 0.052], ["Ga", 0.6663, 0.6669, 0.0514], ["Ga", 0.833, 0.9996, 0.0523], ["Ga", 0.668, 0.169, 0.0528], ["Ga", 0.8338, 0.5013, 0.0508], ["Ga", 0.9988, 0.8332, 0.0516], ["Ga", 0.9976, 0.3337, 0.0529], ["N", 0.0, 0.5, 0.0653], ["N", 0.1667, 0.8333, 0.0653], ["N", 0.0, 0.0, 0.0653], ["N", 0.1667, 0.3333, 0.0653], ["N", 0.3333, 0.6667, 0.0653], ["N", 0.3333, 0.1667, 0.0653], ["N", 0.5, 0.5, 0.0653], ["N", 0.6667, 0.8333, 0.0653], ["N", 0.5, 0.0, 0.0653], ["N", 0.6667, 0.3333, 0.0653], ["N", 0.8333, 0.6667, 0.0653], ["N", 0.8333, 0.1667, 0.0653], ["Ga", 0.0, 0.5, 0.1048], ["Ga", 0.1667, 0.8333, 0.1048], ["Ga", 0.0, 0.0, 0.1048], ["Ga", 0.1667, 0.3333, 0.1048], ["Ga", 0.3333, 0.6667, 0.1048], ["Ga", 0.3333, 0.1667, 0.1048], ["Ga", 0.5, 0.5, 0.1048], ["Ga", 0.6667, 0.8333, 0.1048], ["Ga", 0.5, 0.0, 0.1048], ["Ga", 0.6667, 0.3333, 0.1048], ["Ga", 0.8333, 0.6667, 0.1048], ["Ga", 0.8333, 0.1667, 0.1048], ["N", 0.1667, 0.6667, 0.1178], ["N", 0.3333, 1.0, 0.1178], ["N", 0.1667, 0.1667, 0.1178], ["N", 0.3333, 0.5, 0.1178], ["N", 0.5, 0.8333, 0.1178], ["N", 0.5, 0.3333, 0.1178], ["N", 0.6667, 0.6667, 0.1178], ["N", 0.8333, 1.0, 0.1178], ["N", 0.6667, 0.1667, 0.1178], ["N", 0.8333, 0.5, 0.1178], ["N", 0.0, 0.8333, 0.1178], ["N", 1.0, 0.3333, 0.1178], ["Ga", 0.1667, 0.6667, 0.1573], ["Ga", 0.3333, 1.0, 0.1573], ["Ga", 0.1667, 0.1667, 0.1573], ["Ga", 0.3333, 0.5, 0.1573], ["Ga", 0.5, 0.8333, 0.1573], ["Ga", 0.5, 0.3333, 0.1573], ["Ga", 0.6667, 0.6667, 0.1573], ["Ga", 0.8333, 1.0, 0.1573], ["Ga", 0.6667, 0.1667, 0.1573], ["Ga", 0.8333, 0.5, 0.1573], ["Ga", 0.0, 0.8333, 0.1573], ["Ga", 1.0, 0.3333, 0.1573], ["N", 0.0, 0.5, 0.1702], ["N", 0.1667, 0.8333, 0.1702], ["N", 0.0, 0.0, 0.1702], ["N", 0.1667, 0.3333, 0.1702], ["N", 0.3333, 0.6667, 0.1702], ["N", 0.3333, 0.1667, 0.1702], ["N", 0.5, 0.5, 0.1702], ["N", 0.6667, 0.8333, 0.1702], ["N", 0.5, 0.0, 0.1702], ["N", 0.6667, 0.3333, 0.1702], ["N", 0.8333, 0.6667, 0.1702], ["N", 0.8333, 0.1667, 0.1702], ["Ga", 0.0, 0.5, 0.2097], ["Ga", 0.1667, 0.8333, 0.2097], ["Ga", 0.0, 0.0, 0.2097], ["Ga", 0.1667, 0.3333, 0.2097], ["Ga", 0.3333, 0.6667, 0.2097], ["Ga", 0.3333, 0.1667, 0.2097], ["Ga", 0.5, 0.5, 0.2097], ["Ga", 0.6667, 0.8333, 0.2097], ["Ga", 0.5, 0.0, 0.2097], ["Ga", 0.6667, 0.3333, 0.2097], ["Ga", 0.8333, 0.6667, 0.2097], ["Ga", 0.8333, 0.1667, 0.2097], ["N", 0.1667, 0.6667, 0.2226], ["N", 0.3333, 1.0, 0.2226], ["N", 0.1667, 0.1667, 0.2226], ["N", 0.3333, 0.5, 0.2226], ["N", 0.5, 0.8333, 0.2226], ["N", 0.5, 0.3333, 0.2226], ["N", 0.6667, 0.6667, 0.2226], ["N", 0.8333, 1.0, 0.2226], ["N", 0.6667, 0.1667, 0.2226], ["N", 0.8333, 0.5, 0.2226], ["N", 0.0, 0.8333, 0.2226], ["N", 1.0, 0.3333, 0.2226], ["H", 0.3333, 1.0, 0.2432], ["H", 0.1667, 0.1667, 0.2432], ["H", 0.3333, 0.5, 0.2432], ["H", 0.5, 0.8333, 0.2432], ["H", 0.6667, 0.6667, 0.2432], ["H", 0.6667, 0.1667, 0.2432], ["H", 0.8333, 0.5, 0.2432], ["H", 0.0, 0.8333, 0.2432], ["H", 1.0, 0.3333, 0.2432], ["Zr", 0.2139, 0.596, 0.6902], ["La", 0.0674, 0.3934, 0.7461], ["La", 0.079, 0.7783, 0.8723], ["O", 0.3772, 0.8629, 0.858], ["La", 0.4197, 0.1254, 0.7554], ["O", 0.1797, 0.3704, 0.6053], ["O", 0.5042, 0.8289, 0.7993], ["O", 0.6191, 0.3627, 0.7611], ["N", 0.9242, 0.988, 0.81], ["La", 0.0432, 0.2599, 0.9427], ["N", 0.8043, 0.5481, 0.6657], ["O", 0.6574, 0.3282, 0.9611], ["O", 0.3762, 0.1855, 0.6013], ["O", 0.7288, 0.0843, 0.8518], ["La", 0.869, 0.3133, 0.8745], ["La", 0.6647, 0.0486, 0.9309], ["O", 0.2494, 0.9682, 0.6426], ["La", 0.7065, 0.3666, 0.7034], ["O", 0.0162, 0.542, 0.6019], ["O", 0.6748, 0.3214, 0.6054], ["N", 0.213, 0.6275, 0.7328], ["La", 0.0002, 0.9979, 0.7573], ["O", 0.6605, 0.551, 0.7158], ["La", 0.4944, 0.1236, 0.8609], ["Zr", 0.6758, 0.574, 0.7574], ["O", 0.2647, 0.8717, 0.7665], ["O", 0.8293, 0.1769, 0.9633], ["O", 0.8838, 0.1626, 0.9077], ["O", 0.5174, 0.1179, 0.8078], ["La", 0.4606, 0.5983, 0.8055], ["O", 0.2423, 0.1857, 0.6759], ["La", 0.297, 0.8444, 0.812], ["O", 0.7993, 0.1292, 0.6044], ["O", 0.4518, 0.236, 0.7137], ["O", 0.0616, 0.9441, 0.7148], ["La", 0.4644, 0.2908, 0.9323], ["La", 0.0269, 0.1408, 0.6922], ["O", 0.6689, 0.557, 0.8046], ["O", 0.6533, 0.8725, 0.9634], ["N", 0.6285, 0.851, 0.9007], ["O", 0.1309, 0.7991, 0.963], ["La", 0.5944, 0.932, 0.6891], ["La", 0.4207, 0.7743, 0.7506], ["N", 0.4181, 0.6929, 0.68], ["La", 0.3054, 0.015, 0.6868], ["O", 0.3591, 0.6699, 0.963], ["La", 0.638, 0.5238, 0.8642], ["La", 0.1979, 0.6713, 0.9335], ["O", 0.2224, 0.1327, 0.778], ["O", 0.5018, 0.9854, 0.7282], ["O", 0.977, 0.5537, 0.9001], ["La", 0.0693, 0.719, 0.7352], ["La", 0.847, 0.7381, 0.6928], ["O", 0.8861, 0.3079, 0.8], ["La", 0.3991, 0.414, 0.693], ["La", 0.1303, 0.9762, 0.9353], ["N", 0.8741, 0.7331, 0.7618], ["La", 0.6982, 0.3506, 0.8033], ["N", 0.3352, 0.8342, 0.5929], ["La", 0.2734, 0.3869, 0.8784], ["La", 0.9645, 0.3441, 0.6268], ["O", 0.8044, 0.6826, 0.9614], ["La", 0.8195, 0.9446, 0.6255], ["La", 0.2153, 0.1937, 0.629], ["O", 0.839, 0.7339, 0.8568], ["O", 0.5372, 0.6367, 0.7595], ["Zr", 0.0694, 0.4491, 0.8187], ["O", 0.4391, 0.447, 0.646], ["N", 0.55, 0.0829, 0.6665], ["O", 0.6305, 0.5115, 0.9119], ["O", 0.2274, 0.2485, 0.9192], ["N", 0.5943, 0.7539, 0.6055], ["O", 0.0259, 0.0133, 0.6038], ["La", 0.5658, 0.6708, 0.9385], ["O", 0.9895, 0.1691, 0.6477], ["O", 0.2273, 0.8628, 0.9085], ["La", 0.8296, 0.5222, 0.9379], ["O", 0.9054, 0.4662, 0.729], ["O", 0.1591, 0.9378, 0.8328], ["O", 0.0669, 0.6338, 0.8261], ["O", 0.0117, 0.927, 0.8949], ["La", 0.9097, 0.7628, 0.8113], ["La", 0.0789, 0.7213, 0.6355], ["N", 0.0771, 0.3393, 0.8523], ["O", 0.7973, 0.8995, 0.6742], ["O", 0.3916, 0.2739, 0.8597], ["O", 0.0158, 0.4817, 0.9606], ["O", 0.4661, 0.4599, 0.9631], ["N", 0.4709, 0.6029, 0.855], ["O", 0.5923, 0.1819, 0.9038], ["O", 0.7013, 0.3521, 0.8514], ["O", 0.9393, 0.1412, 0.7372], ["O", 0.1317, 0.7469, 0.6875], ["La", 0.1686, 0.1446, 0.8212], ["O", 0.0227, 0.0666, 0.9646], ["La", 0.4879, 0.0732, 0.6224], ["La", 0.3839, 0.6147, 0.6307], ["La", 0.6711, 0.5059, 0.6272], ["N", 0.2203, 0.4844, 0.7928], ["O", 0.8589, 0.6953, 0.6062], ["O", 0.3327, 0.125, 0.9638], ["Zr", 0.4546, 0.749, 0.8769], ["La", 0.7384, 0.0455, 0.808], ["La", 0.8407, 0.9503, 0.8749], ["N", 0.1733, 0.3912, 0.702], ["O", 0.148, 0.559, 0.6494], ["O", 0.3305, 0.6028, 0.904]]}, "definitions": "The barrier for holes is the channel's valence edge less the insulator's, and that for electrons is the insulator's conduction edge less the channel's. By our own rule, the glass's valence edge passes over one filled level for every 20 anions, which in oxides usually puts it 0.2 to 0.7 eV under the highest, and with nitrogen can put it further. Its conduction edge passes over up to as many empty levels that are spread over fewer than ten atoms.", "run_times": ["r²SCAN and HSE06 on the channel's crystal (4 atoms): 11 s on 16 vCPUs (Intel Xeon).", "melt, quench and vibrations of the glass with PET-MAD, 6 runs (94 atoms): 1,153 to 1,709 s each on 4 vCPUs (AMD EPYC).", "r²SCAN relaxation of the glass in the DFT code, 6 runs (94 atoms): 310 to 923 s each on 16 vCPUs (Intel Xeon).", "levels of the glass in the DFT code, once with HSE06 and twice with dielectric-dependent PBE0, 6 runs (94 atoms): 392 to 579 s each on 16 vCPUs (Intel Xeon).", "melt and quench of the insulator on the channel with PET-MAD, 10 runs (275 atoms): 778 to 1,650 s each on 16 vCPUs (AMD EPYC, Intel Xeon).", "r²SCAN relaxation of the stack in the DFT code, 10 runs (365 atoms): 653 to 1,180 s each on 16 vCPUs (AMD EPYC, Intel Xeon)."]}